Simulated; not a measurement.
{"formula": "PaI4F", "space_group": "I4/m", "property": "refractive index and optical absorption", "method": {"name": "r²SCAN+rVV10 by independent particles, moved to HSE06's gap, without excitons, local fields, phonons or spin–orbit coupling", "program": "dft", "known_error": "In our tests on 54 crystals with direct gaps over 1.2 eV, it missed the refractive index measured below the gap by 3% on average, while Abbe numbers were about a quarter too high, and absorption near the edge was often only half the measured."}, "notes": ["The onsets share the error of HSE06's gap. In our three tests on gaps that end in an empty f level, HSE06 without spin–orbit coupling lay 0 to 1.1 eV above the measured optical gap.", "Coordinates of k are in the reciprocal axes of the conventional cell.", "The remaining notes are on the crystal's structure and ground state.", "Few compounds of Pa have been made, so a missing competing phase is likelier than usual.", "Where empty 5f levels set the gap, that in r²SCAN+rVV10 can be far narrower than a hybrid functional's, and we haven't tested it against measurement.", "With spin–orbit coupling a gap in r²SCAN+rVV10 is usually too narrow, so it needn't be nearer the real one than the gap without."], "caution": "Some of these results are doubtful; see the notes after them.", "structure": {"cell": {"a": 10.304, "c": 4.5}, "sites": [["Pa", "2a", 0, 0, 0], ["I", "8h", 0.0743, 0.2705, 0], ["F", "2b", 0, 0, 0.5]], "relaxed_in": "r²SCAN+rVV10", "starting_structure": "a calculated one from the Alexandria database"}, "values": {"refractive_index_at_long_wavelengths": 2.14, "electronic_permittivity": 4.58, "refractive_index_at_589_nm": 2.33, "refractive_index_at_589_nm_by_polarisation": {"across c": 2.53, "along c": 1.87}, "birefringence_at_long_wavelengths": 0.48, "birefringence_at_589_nm": 0.663, "abbe_number": null, "onset_of_direct_absorption_at_1_per_μm_eV": 2.55, "onset_above_band_gap_eV": 0.2, "onset_of_direct_absorption_at_10_per_μm_eV": 2.72, "direct_absorption_at_589_nm_per_μm": 0, "efficiency_of_an_ideal_solar_cell_0.5_μm_thick_by_direct_absorption_percent": 10.3}, "ground_state": {"method": "r²SCAN+rVV10", "program": "dft", "energy_above_hull_meV_per_atom": 27, "magnetic_order": "none"}, "notes_on_the_results": {"notes": ["Every transition is moved up by 1.05 eV, which makes the least direct gap 2.46 eV, as in HSE06. The band gap in HSE06 is 2.36 eV, and without phonons nothing is absorbed between the two.", "The transition across r²SCAN+rVV10's least direct gap, at a point near k = (0.08, 0.64, 0.05), is forbidden or nearly so: its Kane energy 2|p|²/m is under 0.01 eV. The first transition at that point whose mean Kane energy is 1 eV or more lies 2.94 eV higher.", "Some polarisation reaches 1 per μm at 2.55 eV, and at 2.69 eV all of them do, a spread of 0.14 eV. By axis, it is first reached at 2.55 eV across c and 2.69 eV along c. In between, the strongest absorption falls back to 0.81 per μm, at 2.64 eV.", "Up to 9 eV, the mean ε₂, smoothed by 0.1 eV, has peaks of 1.8 at 2.8 eV, 5.5 at 3.3 eV and 7.4 at 5.6 eV.", "The mean index rises by 0.3071 from 656 to 486 nm, for an Abbe number of 4.3, which doesn't count, since the crystal absorbs at or near those wavelengths.", "Sunlight (AM1.5G) offers 8.1 mA/cm² above the band gap of 2.36 eV, of which a film 500 nm thick on a mirror, with no reflection at its front, absorbs 5.5 by direct transitions. With only the radiative loss of a perfect absorber with that gap, a film's efficiency would be 10.3%.", "Local fields would lower the index and the absorption most for light polarised perpendicular to its chains. If p, d or f levels of Pa and I form a band edge, spin–orbit coupling mixes them, which can brighten a weak or forbidden transition, though not one that parity forbids, and can shrink the spread between polarisations. r²SCAN+rVV10 misplaces the f levels of Pa, so the transitions from or to them are unreliable.", "Spin–orbit coupling, which is left out, narrows the least direct gap by 0.25 eV, and may move the onsets by as much."]}, "run_times": {"this_property": ["HSE06 single point with band energies (6 atoms, 81 k-points, bands at 5 k-points): 1.7 min on 16 vCPUs (Intel Xeon).", "r²SCAN+rVV10 single point with independent-particle optics (6 atoms, 81 k-points, 97 bands, k·p interpolation between the k-points): 53 s on 4 vCPUs (Intel Xeon).", "r²SCAN+rVV10 single point with independent-particle optics (6 atoms, 81 k-points, 1 k-point for the optics, 24 empty bands): 50 s on 4 vCPUs (Intel Xeon).", "Together these used 35 vCPU-minutes."]}}